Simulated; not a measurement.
{"formula": "LiSr2Pd4As3", "space_group": "P-4m2", "property": "relaxed structure and formation energy", "method": {"name": "r²SCAN", "program": "dft", "known_error": "On compounds other than oxides and halides in our tests, it missed measured formation enthalpies by 0.06 eV per atom and volumes by 1.6% on average. Its competing phases and elements may have used any of our builds. Put on one zero, their energies agreed within 0.13 meV per atom in nine of ten, but about one magnetic run in fifty ended in another state."}, "notes": ["A learned potential took the relaxation's first steps, and DFT finished it. No distortion of lower symmetry was looked for, except any that an order of spins or orbitals brings, so the crystal may be unstable against one.", "The hull is built from a list of measured and predicted phases of these elements, in the same method. Most of those were relaxed by a learned potential and then loosely by DFT, which in a few left the potential's cell as it was.", "In our tests the cohesive energies of 22 transition metals missed by 0.4 eV per atom on average, and a compound carries its elements' errors in proportion.", "The states at the Fermi level are averaged over about 0.1 eV.", "A label such as Pd1 counts that element's sites, in the structure's order.", "Our list of phases has no other structure of this formula, so none was compared."], "structure": {"cell": {"a": 4.351, "c": 10.258}, "sites": [["Li", "1a", 0, 0, 0], ["Sr", "2g", 0, 0.5, 0.251], ["Pd", "1c", 0.5, 0.5, 0.5], ["Pd", "1d", 0, 0, 0.5], ["Pd", "2g", 0, 0.5, 0.8749], ["As", "1b", 0.5, 0.5, 0], ["As", "2g", 0, 0.5, 0.6336]], "relaxed_in": "r²SCAN", "before_relaxation": {"source": "a calculated one from the Alexandria database", "space_group": "P-4m2", "cell": {"a": 4.405, "c": 10.24}, "sites": [["Li", "1a", 0, 0, 0], ["Sr", "2g", 0, 0.5, 0.2513], ["Pd", "1c", 0.5, 0.5, 0.5], ["Pd", "1d", 0, 0, 0.5], ["Pd", "2g", 0, 0.5, 0.876], ["As", "1b", 0.5, 0.5, 0], ["As", "2g", 0, 0.5, 0.6325]]}}, "values": {"formation_energy_eV_per_atom": -0.864, "energy_above_hull_meV_per_atom": 16, "cohesive_energy_eV_per_atom": 3.88, "band_gap_eV": 0.0, "states_at_fermi_level_per_eV_per_atom": 0.44, "unenhanced_sommerfeld_coefficient_mJ_per_K2_per_mol_of_atoms": 1.03, "density_g_per_cm3": 7.12, "volume_Å3_per_atom": 19.42, "magnetic_order": "none", "dimensions_of_bonding": 3, "is_polar": false, "nearest_neighbours_Å": {"Pd–As": 2.47, "Li–Pd": 2.53, "Sr–As": 3.3}, "neighbours": {"Li": "4 Pd at 2.53 Å and 4 As at 3.08 Å", "Sr": "6 As (4 at 3.30 and 2 at 3.37 Å), 8 Pd (4 at 3.34 and 4 at 3.36 Å) and 2 Li at 3.37 Å [SrAs₆ trigonal prism; 1 more As at 3.92 Å]", "Pd1 and Pd2": "4 As at 2.57 Å and 4 Pd at 3.08 Å [PdAs₄ tetrahedron, angles 107 to 116°]", "Pd3": "3 As (1 at 2.47 and 2 at 2.53 Å) and 2 Li at 2.53 Å [PdAs₃, flat, with angles of 119 and 121°]", "As1": "4 Pd at 2.53 Å, 4 Li at 3.08 Å and 4 Sr at 3.37 Å", "As2": "5 Pd (1 at 2.47 and 4 at 2.57 Å) and 4 Sr at 3.30 Å"}, "lowest_mixture_of_other_formulas": [{"formula": "Sr2Pd4As3", "space_group": "I-4m2", "share_of_atoms": 0.45, "formation_energy_eV_per_atom": -0.89, "structure_is_from": "our own calculations"}, {"formula": "Li2SrPd2As2", "space_group": "R-3m", "share_of_atoms": 0.263, "formation_energy_eV_per_atom": -0.865, "structure_is_from": "Alexandria"}, {"formula": "SrPdAs", "space_group": "I4_1md", "share_of_atoms": 0.188, "formation_energy_eV_per_atom": -1.082, "structure_is_from": "OQMD"}, {"formula": "Li2Pd5As", "space_group": "Pbam", "share_of_atoms": 0.1, "formation_energy_eV_per_atom": -0.504, "structure_is_from": "Alexandria"}], "energy_above_that_mixture_meV_per_atom": 16}, "notes_on_the_results": {"notes": ["Through its 4 As, Li shares edges with 4 Li, 4 Sr and 4 Pd, and corners with 4 Li (Li–As–Li 180°), 8 Sr and 8 Pd. Through its 6 As, Sr shares faces with 2 Sr, edges with 2 Li, 2 Sr and 9 Pd, and corners with 4 Li, 8 Sr (Sr–As–Sr 126 to 138°) and 10 Pd. Through their 4 As, Pd1 and Pd2 each share edges with 4 Sr and 4 Pd, and corners with 8 Sr and 8 Pd (Pd–As–Pd 116 to 122°). Through its 3 As, Pd3 shares edges with 2 Li and 5 Sr, and corners with 4 Li, 2 Sr and 10 Pd (Pd–As–Pd 105 to 122°).", "The formation energy is relative to bcc Li, fcc Sr (ferromagnetic in r²SCAN, unlike the real metal; the moments lower that metal by about 8 meV per Sr atom), fcc Pd (ferromagnetic in r²SCAN, unlike the real metal; the moments lower that metal by about 10 meV per Pd atom) and black As (not its usual form).", "No lower state came from starting with parallel or opposed spins."]}, "run_times": {"relaxation_and_ground_state": ["The learned potential PET-MAD, first guess at the structure, which DFT may not use (10 atoms): 9 s on 4 vCPUs (AMD EPYC).", "r²SCAN single point, 9 runs (10 atoms): from 14 s (192 k-points, light settings) to 31 s (192 k-points, spin-polarised, light settings) on 4 vCPUs (Intel Xeon), summing to 3.5 min.", "r²SCAN single point, 3 runs (20 atoms, spin-polarised, light settings): from 18 s (96 k-points) to 61 s (128 k-points) on 16 vCPUs (Intel Xeon), summing to 1.7 min.", "r²SCAN relaxation (10 atoms, 196 k-points, 5 steps): 30 s on 4 vCPUs (Intel Xeon).", "r²SCAN single point with band energies (10 atoms, 256 k-points, bands at 115 k-points): 15 s on 16 vCPUs (Intel Xeon).", "Together these used 48 vCPU-minutes."]}}